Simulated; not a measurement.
{"formula": "Ti3RuO8", "space_group": "Immm", "property": "magnetic ground state among collinear orders", "method": {"name": "r²SCAN", "program": "dft", "known_error": "On oxides and halides that come out as metals without a U in our tests, it told rightly whether a magnet has a net moment or is an antiferromagnet in 25 of 44, and gave moments to 32 of 38 that have no magnetic order. Its competing phases and elements may have used one too. Put on one zero, their energies agreed within 0.13 meV per atom in nine of ten, but about one magnetic run in fifty ended in another state."}, "notes": ["The moments are spins alone, and a site's is that within a sphere whose radius is about 0.4 of its atom's shortest bond. That holds only a third to three quarters of a 4d or 5d ion's spin.", "A label such as O2 counts that element's sites, in the structure's order.", "Without a U, r²SCAN can turn an insulating oxide or halide with moments into a metal.", "r²SCAN can give a metal moments that are too large, or that the real one lacks, and can choose the wrong order."], "caution": "Some of these results are doubtful; see the notes after them.", "structure": {"cell": {"a": 5.95, "b": 6.478, "c": 6.536}, "sites": [["Ti", "2a", 0, 0, 0], ["Ti", "4f", 0.2461, 0.5, 0], ["Ru", "2b", 0, 0.5, 0.5], ["O", "4g", 0, 0.3064, 0], ["O", "4h", 0, 0.1983, 0.5], ["O", "8m", 0.2426, 0, 0.1994]], "relaxed_in": "r²SCAN", "starting_structure": "an ordered model of a disordered alloy, made by putting other elements into a structure from the Materials Project or the Crystallography Open Database and relaxing it with the learned potential PET-OMat"}, "values": {"magnetic_order": "antiferromagnetic", "kind_of_order_is_decided_in_this_method": true, "net_moment_μB_per_formula_unit": 0.0, "site_moments_μB": {"Ru": [1.08, -1.08], "O2": [0.07, -0.07], "O3": [0.03, -0.03]}, "list_of_orders": [{"order": "the ground state's order (spins opposed in all of the Ru–Ru pairs at 5.48 Å, none at 5.95 Å and none at 6.54 Å)", "energy_meV_per_magnetic_atom": -34}, {"order": "spins opposed in half of the Ru–Ru pairs at 5.48 Å, none at 5.95 Å and all at 6.54 Å", "energy_meV_per_magnetic_atom": -27}, {"order": "spins opposed in half of the Ru–Ru pairs at 5.48 Å, all at 5.95 Å and all at 6.54 Å", "energy_meV_per_magnetic_atom": -26}, {"order": "spins opposed in half of the Ru–Ru pairs at 5.48 Å, all at 5.95 Å and none at 6.54 Å", "energy_meV_per_magnetic_atom": -25}, {"order": "parallel spins", "energy_meV_per_magnetic_atom": 0}]}, "ground_state": {"method": "r²SCAN", "program": "dft", "energy_above_hull_meV_per_atom": 46}, "notes_on_the_results": {"notes": ["By their coarse meshes of k-points, the list's energies can be several meV off.", "Spins are opposed in all of the Ru–Ru pairs at 5.48 Å and in none at 5.95 Å. The spins form alternating (001) layers, 3.3 Å apart.", "This is the lowest state found from seven collinear starts. The list's distances and energies, per Ru, are from rougher runs with fewer k-points, on the structure relaxed from parallel spins. With the full k-points, and relaxed only where that promised a gain, this state lies 34 meV per Ru below parallel spins. Relaxing this order promised next to no gain, so its structure is the one to which the parallel start relaxed. The list leaves out further states, from −19.9 up.", "The ground state leaves out spin–orbit coupling, which is strong on Ru, and can change or remove the moments, and with them the order and any gap."]}}